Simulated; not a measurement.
{"formula": "KBiGeTe3", "space_group": "P3m1", "property": "orbital make-up of the electronic states", "method": {"name": "r²SCAN+rVV10, with Löwdin's projections of the states", "program": "our DFT code", "known_error": "In our tests on 61 crystals, our DFT code and VASP agreed within 0.05 eV on a centre and 1 point on a share nine times in ten, but another choice of orbitals often changes a share by 10 to 60% of itself, and typically moves a centre by 0.1 eV, or by 0.3 for an early metal's d and 0.7 for a metal's p."}, "notes": ["Our DFT code projects the states on free atoms' orbitals, made orthogonal by Löwdin's method, and our own script averages over energy, so counts and shares are approximate.", "A shell's centre is the mean energy of the middle 80% of its filled states, over all its element's atoms, and its marks are the means around their 10% and 90% points. Its count includes its share of the bonds, so a formally empty shell has one too.", "Energies are from the valence-band top, and states are counted down to −17 eV. A shell may have gaps between its marks, so its centre is a mean and needn't be a level. Weight in a distant band can pull a mark far out, and the centre too.", "The shares of the highest filled and the lowest empty state are means over any states that are degenerate with them. Those within 0.3 eV can differ, since a flatter band nearby can outweigh that state.", "The rest of the states lies in shells that aren't named, such as most elements' outer s, or in no orbital, as between the atoms. Most metals' empty p shells aren't projected on, so their neighbours' counts and shares take in part of that weight.", "These states are calculated without spin–orbit coupling, which would split Bi 6p and Te 5p, and could mix or swap the make-up of the band edges.", "The remaining notes are on the crystal's structure and ground state.", "The ground state's two gaps alone don't show whether spin–orbit coupling has inverted the bands.", "Without spin–orbit coupling, the gap in r²SCAN+rVV10 of a compound of Pb, Bi or Po can be far wider than the real one, as it is in PbTe and Bi₂Te₃.", "With spin–orbit coupling a gap in r²SCAN+rVV10 is usually too narrow, unless the bands are inverted, so it needn't be nearer the real one than the gap without."], "structure": {"cell": {"a": 4.393, "c": 11.84}, "sites": [["K", "1a", 0, 0, 0], ["Bi", "1b", "1/3", "2/3", 0.3575], ["Ge", "1c", "2/3", "1/3", 0.6764], ["Te", "1a", 0, 0, 0.5131], ["Te", "1b", "1/3", "2/3", 0.7967], ["Te", "1c", "2/3", "1/3", 0.2017]], "relaxed_in": "r²SCAN+rVV10", "starting_structure": "a calculated one, made by putting other elements into a structure from the Materials Project or the Crystallography Open Database and relaxing it with the learned potential PET-OMat"}, "values": {"filled_shells": {"K 3p": {"electrons_per_atom": 6.0, "centre_eV": -14.13, "lower_mark_eV": -14.2, "upper_mark_eV": -14.1}, "Bi 6s": {"electrons_per_atom": 2.0, "centre_eV": -10.51, "lower_mark_eV": -12.6, "upper_mark_eV": -4.2}, "Bi 6p": {"electrons_per_atom": 2.5, "centre_eV": null, "lower_mark_eV": null, "upper_mark_eV": -1.6}, "Ge 4s": {"electrons_per_atom": 1.9, "centre_eV": -6.8, "lower_mark_eV": -10.4, "upper_mark_eV": -0.5}, "Ge 4p": {"electrons_per_atom": 2.1, "centre_eV": null, "lower_mark_eV": null, "upper_mark_eV": -1.4}, "Te 5s": {"electrons_per_atom": 1.8, "centre_eV": -10.51, "lower_mark_eV": -11.9, "upper_mark_eV": -7.5}, "Te 5p": {"electrons_per_atom": 4.5, "centre_eV": -1.91, "lower_mark_eV": -4.7, "upper_mark_eV": -0.4}}, "shares_within_0.3_eV_of_the_valence_band_top_percent": {"Te 5p": 76, "Ge 4s": 13, "Bi 6s": 3, "Ge 4p": 2, "Bi 6p": 2, "Te 5s": 1, "the rest": 3}, "shares_within_0.3_eV_of_the_conduction_band_bottom_percent": {"Bi 6p": 37, "Ge 4p": 33, "Te 5p": 15, "Te 5s": 10, "Ge 4s": 1, "the rest": 5}, "shares_of_the_highest_filled_state_percent": {"Te 5p": 78, "Ge 4s": 15, "Ge 4p": 2, "Bi 6p": 2, "Bi 6s": 1, "the rest": 2}, "shares_of_the_lowest_empty_state_percent": {"Bi 6p": 42, "Ge 4p": 27, "Te 5s": 20, "Te 5p": 5, "the rest": 5}}, "ground_state": {"method": "r²SCAN+rVV10", "program": "our DFT code", "energy_above_hull_meV_per_atom": 35, "magnetic_order": "none"}, "notes_on_the_results": {"notes": ["Part of Bi 6p lies far down, among the s bands, which pull its lower mark down to −8.8 eV, and can pull its centre too, which comes out at −3.40 eV, so neither is given as a value.", "Part of Ge 4p lies far down, among the s bands, which pull its lower mark down to −9.6 eV, and can pull its centre too, which comes out at −3.25 eV, so neither is given as a value.", "The highest energy at which K 3p holds most of the states is −14.06 eV, and the next band begins 0.95 eV above that."]}, "run_times": {"this_property": ["Our DFT code, r²SCAN+rVV10 single point with density of states (6 atoms, 147 k-points, 1,125-point k-mesh for the density of states): 23 s on 16 vCPUs (Intel Xeon)."]}}